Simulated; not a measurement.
{"formula": "Hg2Nb2O7", "space_group": "Fd-3m", "property": "electric field gradients and quadrupole couplings", "method": {"name": "r²SCAN", "program": "dft", "known_error": "These runs use's own PAW data, which differ from the ground state's."}, "notes": ["The gradients are for atoms at rest. Vzz is the tensor's principal value of largest size. A coupling is the size of eQVzz/h, for the isotope's tabulated quadrupole moment Q (Stone, IAEA, INDC(NDS)-0833, 2021). A site's number counts its element's sites in the structure's order.", "Spin–orbit coupling is left out, which can move the gradients at and beside Hg. In our tests it moved some heavy elements' by next to nothing, and Bi's in Bi₂Se₃ by over half.", "We haven't compared a gradient at Hg with measurement, so the known error doesn't cover it."], "structure": {"origin_choice": 2, "cell": {"a": 10.483}, "sites": [["Hg", "16c", 0, 0, 0], ["Nb", "16d", 0.5, 0.5, 0.5], ["O", "8a", 0.125, 0.125, 0.125], ["O", "48f", 0.4351, 0.125, 0.125]], "relaxed_in": "r²SCAN", "starting_structure": "a calculated one from the Materials Project"}, "values": {"sites": {"Hg": {"Vzz_1e21_V_per_m2": -24.5, "asymmetry": 0.0, "Vzz_axis": "along ⟨111⟩ (towards a neighbouring O)", "isotope": "201Hg", "quadrupole_coupling_size_MHz": 229, "highest_NQR_line_MHz": 115}, "Nb": {"Vzz_1e21_V_per_m2": 1.12, "asymmetry": 0.0, "isotope": "93Nb", "quadrupole_coupling_size_MHz": 8.68, "highest_NQR_line_MHz": 1.45}, "O1": {"Vzz_1e21_V_per_m2": 0.0}, "O2": {"Vzz_1e21_V_per_m2": 0.6, "asymmetry": 0.55, "isotope": "17O", "quadrupole_coupling_size_MHz": 0.372, "highest_NQR_line_MHz": 0.106}}}, "ground_state": {"method": "r²SCAN", "program": "dft", "energy_above_hull_meV_per_atom": 0, "magnetic_order": "none"}, "notes_on_the_results": {"notes": ["Among the atoms of Hg, Vzz lies along 4 different directions.", "The remaining notes are on the crystal's structure and ground state.", "At its size, the gap in r²SCAN is typically 20 to 40% too narrow, by our tests, and can be under half the real one."]}, "run_times": {"this_property": ["r²SCAN single point with electric field gradients (22 atoms, 5×5×5 k-mesh): 10 s on 4 vCPUs (Intel Xeon)."]}}